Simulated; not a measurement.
{"formula": "CuGaSe2", "space_group": "I-42d", "property": "core-level shift in X-ray photoemission", "of": {"line": "Cu 2p", "reference": "copper, in space group 225"}, "method": {"name": "r²SCAN without spin–orbit coupling, with a core electron taken out of one atom in a supercell of 64 atoms, and the valence electrons relaxed (ΔSCF). Our own script subtracts the reference crystal's result", "program": "VASP 6.6.1, with our DFT code and pydefect 0.10.1 for a charged supercell's images", "known_error": "In our tests on 31 lines of mostly covalent crystals with a gap and no oxygen or halogen, it missed the measured shifts by 0.3 eV on average, usually too high, and by about 0.9 in diamond, AlN and ZnS, while in ionic oxides most shifts were about 1 eV too high."}, "notes": ["The hole leaves the supercell charged. The screening part includes a correction of +0.19 eV for its periodic images, with the electrons' permittivity of 9.5 to 9.6 that our DFT code gives in r²SCAN.", "Counted from the valence band's top, as the known error's measurements of such crystals are too, a shift tells as much of that top as of the atom's charge. Counted from the Fermi level, as most spectra are, the line would lie higher by up to that top's real distance from the conduction band. The top is r²SCAN's, whose error differs between kinds of state, so a small shift between two crystals with unlike tops may be the functional's.", "A positive shift is a higher binding energy than the reference's. The initial-state part is from the level's depth in the ground state, and the screening part is positive where the hole is screened less well than in the reference. Satellites, vibrations and surfaces are left out.", "The level's depth is from the crystal's own cell, and the screening part from two runs of the supercell with the same settings, with the hole and without. There the hole's atom is a species of its own, and the others may have softer PAW files.", "The reference was calculated at its measured structure.", "The remaining notes are on the crystal's structure and ground state.", "r²SCAN puts Cu's and Ag's filled d levels too high, so such a compound's gap is typically 0.6 to 1.1 eV too narrow, and can close."], "structure": {"cell": {"a": 5.608, "c": 11.099}, "sites": [["Cu", "4a", 0, 0, 0], ["Ga", "4b", 0, 0, 0.5], ["Se", "8d", 0.2464, 0.25, 0.125]], "relaxed_in": "r²SCAN", "starting_structure": "a measured one from the Crystallography Open Database"}, "values": {"binding_energy_from_the_valence_band_top_eV": 932.37, "binding_energy_shift_eV": -0.33, "initial_state_part_eV": -1.37, "screening_part_eV": 1.03, "counted_from": "the valence band's top", "reference_counted_from": "the Fermi level"}, "ground_state": {"method": "r²SCAN", "program": "our DFT code", "energy_above_hull_meV_per_atom": 0, "magnetic_order": "none"}, "run_times": {"this_property": ["Our DFT code, r²SCAN DFPT permittivity and Born charges with their ground state (8 atoms, 200 k-points, further k-points of its own for the field's response): 32 s on 16 vCPUs (AMD EPYC).", "pydefect, image-charge correction: 2 s on 4 vCPUs (AMD EPYC).", "Its runs, timed or not, include those on its reference."]}}